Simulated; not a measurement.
{"formula": "LaAl2", "space_group": "Fd-3m", "property": "relaxed structure and ground state", "method": {"name": "PBE+D3", "program": "dft", "in_general": "The crystal is relaxed with density functional theory in a plane-wave PAW code, using PBE+D3, with spin. That is PBE, a GGA functional, with the D3(BJ) correction for dispersion forces. DFT starts from a learned potential's guess (PET-MAD or PET-OMat) where that lies near the starting structure, and from the starting structure too where the guess goes far. A few collinear magnetic orders are tried wherever a moment survives, and the relaxation keeps the starting symmetry unless such an order lowers it. All this is at 0 K, for perfectly ordered crystals, without zero-point energy, spin–orbit coupling or a Hubbard U."}, "values": {"volume_Å3_per_atom": 21.64, "density_g_per_cm3": 4.93, "formation_energy_eV_per_atom": -0.502, "band_gap_eV": 0.0, "magnetic_order": "none"}, "structure": {"origin_choice": 2, "cell": {"a": 8.038}, "sites": [["La", "8a", 0.125, 0.125, 0.125], ["Al", "16d", 0.5, 0.5, 0.5]], "relaxed_in": "PBE+D3", "starting_structure": "a calculated one from the Materials Project", "before_relaxation": {"space_group": "Fd-3m", "origin_choice": 2, "cell": {"a": 8.129}, "sites": [["La", "8a", 0.125, 0.125, 0.125], ["Al", "16d", 0.5, 0.5, 0.5]]}}, "notes_on_the_results": {"notes": ["Relaxed LaAl₂: space group Fd-3m, 6 atoms in the primitive cell, 21.64 Å³ per atom, 4.93 g/cm³", "Neighbours: La has 12 Al at 3.33 Å and 4 La at 3.48 Å. Al has 6 Al at 2.84 Å and 6 La at 3.33 Å [icosahedron].", "Formation energy: −0.502 eV per atom, from double hcp La (space group P6_3/mmc) and fcc Al (space group Fm-3m).", "Magnetism: no moments. No lower state came from starting with parallel or opposed spins.", "Band gap (PBE+D3): none, so it is a metal. The density of states at the Fermi level, averaged over about 0.1 eV, is 0.65 per eV per atom."]}, "run_times": {"this_calculation": ["PBE+D3 single point, 14 runs: from 3 s (6 atoms, 6×6×6 k-mesh, light settings) to 11 s (12 atoms, 108 k-points, spin-polarised, light settings) on 4 vCPUs, summing to 80 s.", "PBE+D3 relaxation (6 atoms, 7×7×7 k-mesh, 4 steps): 4 s on 4 vCPUs (Intel Xeon).", "PBE+D3 single point with band energies (6 atoms, 7×7×7 k-mesh, bands at 72 k-points): 5 s on 4 vCPUs (Intel Xeon).", "s-dftd3, D3 dispersion energies at several volumes (6 atoms): 1 s on 4 vCPUs (AMD EPYC).", "Together these used 6.0 vCPU-minutes."]}}